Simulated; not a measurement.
{"step": "Ru(Me-amd)2(CO)2* → Ru(CH3NC(CH3)NCH2)(Me-amd)(CO)2* + H*", "covered_by": "H*, 20 in the cell, or 11.8 a nm²", "abbreviations": {"Me-amd": "N,N'-dimethylacetamidinate, C4H9N2"}, "face": "Ru(10-15)", "about": "Part of a network of reactions for the thermal atomic layer deposition of Ru on itself. The slab was cut from the crystal at rev-vdW-DF2's lattice (a = 2.711, c = 4.276 Å), and is 7.2 Å thick, with its lowest 50% of atoms held. It has narrow (0001) terraces, between steps of both close-packed sorts. In rev-vdW-DF2's tests of this slab with Cl, CO and an adatom, a finer k-mesh than the energies' moved an energy of adsorption by up to 0.01 eV (0.6%), a wider cell (where the site was the same) by 0.01 eV (0.6%), and more held layers by 0.13 eV (7.0%), where the percentages are of those energies' mean size.", "method": "Plane-wave PAW DFT in our DFT code. rev-vdW-DF2 made the structures and vibrations, from starts that learned potentials proposed, and r²SCAN+rVV10, optB88-vdW and RPBE are single points on those structures. optB88-vdW is close kin to rev-vdW-DF2, so their agreement shows little. RPBE has no dispersion, so it binds large fragments too weakly, to the slab and to each other. A star marks what is adsorbed. Energies are electronic, with no zero-point energy unless they say so. PET-MAD ran with D3 dispersion. The slab is Ru100, with its lowest 50 atoms held, in a cell of 1.69 nm² by 25 Å, with a dipole correction. Its k-mesh is 2×2 shifted for structures and 2×2 shifted for energies, which are extrapolated from a Gaussian smearing of 0.2 eV. Each energy had a search for lower electronic states. rev-vdW-DF2's also tested for a magnet, and the other methods have spin only where it found one. In a bond or a structure the slab's atoms are marked (s) and the layer's (l), and z is from the slab's highest atom under the layer alone. Atoms count as bonded within 1.22 times the sum of their covalent radii plus 0.1 Å, and hollows of different stacking aren't told apart. Wavenumbers are with the slab held still, so by the reduced mass the stretch of a bond to one of its atoms is too low, by up to about half where that atom is much the lighter. The layer is held still too, so the stretch of a heavy atom's bond to one of its light atoms can be several times too low. The layer's copies are spectators, and whatever the equation names is added to them. Every structure has that same count, which stay whole on the slab but are arranged anew, and its energy is taken against the layer alone, as its own search arranged it, which needn't be the lowest way. What is added can squeeze the spectators into the rest of a small cell, which can cost more than on a wide face at this coverage. Only a metal atom that is added, bare or in a complex, may bond to spectators, and not if one of its ligands is their like. Any other bond to one counts as another species, and so as another step. Whether such a layer would form, or last at a process's temperature, isn't tested here. Each reactant and product is at its lowest found, in a cell of its own with the whole layer. But Ru(Me-amd)2(CO)2* was sought by landing the free molecule, so a lower form may lie behind a barrier. A path may pass through such a form, and the values still count from the given one.", "the_layer_alone_in_rev-vdW-DF2": {"copies_by_their_bonds": {"H to 3 Ru": 10, "H to 2 Ru": 10}}, "search": "The learned potential PET-MAD began 18 scans and 40 guesses with the bonds half made, tried tops in 64 further arrangements of the spectators, and refined the lowest. Another search began from a low pose of Ru(Me-amd)2(CO)2* that DFT had relaxed. DFT tried only the lowest few paths, and a lower one may exist. Moves between sites, of the spectators too, are taken to be faster than the step.", "known_errors": ["Against 15 barriers of small molecules on Ru, Rh, Ir and NiAl, derived from measurements (three are those of functionals that match molecular beams, one of them RPBE), the mean absolute error was 0.41 eV (46% of the mean size) in rev-vdW-DF2, 0.50 (55%) in r²SCAN+rVV10, 0.35 (39%) in optB88-vdW and 0.16 (18%) in RPBE. On average rev-vdW-DF2 put the 7 from the gas 0.56 eV (77%) too low, the 5 splittings on the surface 0.29 eV (31%) too low and the 3 recombinations 0.28 eV (22%) too high. In rev-vdW-DF2, 29 differences between them of over 0.2 eV (0.87 on average) were 58% off, and 86% had the right sign. So rev-vdW-DF2 missed our pass mark (0.2 eV and 25%, with differences under 50% off and 85% right in sign). RPBE met it. Trends between faces are barely tested. No measured case had a halogen, a precursor or a large ligand, or was on Mo or a silicide.", "In all 26 whole reactions that were checked against tabulated enthalpies (of metal halides, carbonyls and RuO₄), all four methods put the way from the gaseous precursor to the film too far uphill, by a mean 1.6 to 1.9 eV a molecule (47% to 57% of the mean size). Their spread doesn't show this error, and how it's shared among the steps is unknown.", "That check is of clean faces. Among spectators only two values were checked, water's binding among O on Ru and CO's barrier to burning among O on Rh (with 0.44 of a layer, against the measured 0.5), and the mean absolute error was 0.18 eV (20% of the mean size) in rev-vdW-DF2, 0.33 (37%) in r²SCAN+rVV10, 0.18 (21%) in optB88-vdW and 0.27 (30%) in RPBE. These are too few for a pass.", "A lower arrangement may exist. A fragment that is no step's reactant has seldom had such a start.", "Of 161 random states and tops on covered faces, a search twice as long from another seed found one lower by over 0.1 eV for 29 (18%), by 1.12 eV at most, and only a higher one for 25. It found one for 1 of the 2 that had none.", "In 14 random cases with no spin in the narrower cells, VASP's r²SCAN+rVV10 gave the saddles' heights over their two ends within 0.008 eV of this program's on average (1.0% of their mean size), and 0.04 eV at worst."], "outcome": "The top is a saddle that was converged on DFT's forces, with a negative curvature along its mode. DFT relaxations from its two sides gave the structures before and after it. Those could stop at 0.05 eV/Å, so either may be a shelf and no true minimum.", "top_above_the_reactants_eV": {"covered": {"rev-vdW-DF2": 0.95, "r²SCAN+rVV10": 1.03, "optB88-vdW": 0.94, "RPBE": 0.96, "range": "0.09 eV, 9% of their mean size (0.09 eV without RPBE)"}, "clean": {"rev-vdW-DF2": 0.73, "r²SCAN+rVV10": 0.82, "optB88-vdW": 0.87, "RPBE": 0.93}}, "top_above_the_free_molecule_eV": {"covered": {"rev-vdW-DF2": -3.32, "r²SCAN+rVV10": -4.04, "optB88-vdW": -2.94, "RPBE": 1.02, "range": "5.06 eV, 179% of their mean size (1.10 eV without RPBE)", "signs": "differ, but only by RPBE's"}, "clean": {"rev-vdW-DF2": -4.94, "r²SCAN+rVV10": -5.62, "optB88-vdW": -4.67, "RPBE": -0.96}}, "rise_of_the_top_from_the_clean_face_eV": {"rev-vdW-DF2": 1.62, "r²SCAN+rVV10": 1.58, "optB88-vdW": 1.74, "RPBE": 1.98, "range": "0.40 eV, 23% of their mean size (0.16 eV without RPBE)", "signs": "agree"}, "rates": {"about": "By transition-state theory, at kT/h over the highest in free energy of the top and the two sides, with no tunnelling, diffusion or count of equivalent paths. Where two fragments meet, a constant is per site, and is to be multiplied by both coverages. The adsorbate's atoms vibrate harmonically on a rigid slab, with imaginary modes and those under 50 cm⁻¹ raised to that, which understates the entropy of what is loosely bound. They leave out the layer's own vibrations and the entropy of its arrangements. The products apart have no energy here, so no rise to them is counted.", "°C": [200, 300, 400], "forward": {"rev-vdW-DF2_zero_point_change_to_the_top_eV": -0.18, "rev-vdW-DF2_prefactor_over_the_top_at_300_°C_per_s": "1.9e+13", "log10_rate_constant_per_s": {"rev-vdW-DF2": [5.0, 6.5, 7.6], "r²SCAN+rVV10": [4.1, 5.8, 7.0], "optB88-vdW": [5.1, 6.6, 7.7], "RPBE": [4.8, 6.4, 7.5], "range": [1.0, 0.8, 0.7], "range_without_RPBE": [1.0, 0.8, 0.7]}}, "from_the_gas": {"about": "Of an ideal gas that is trapped at every collision, and then either leaves or takes this step, on 15 sites a nm². It assumes a free way to where the path begins, which may be a ready hole in the layer, so the real chance may be orders of magnitude lower.", "collisions_per_site_and_s_at_10_Pa": [4500.0, 4100.0, 3700.0], "log10_chance_per_collision_if_the_way_in_is_free": {"rev-vdW-DF2": [0.0, 0.0, 0.0], "r²SCAN+rVV10": [0.0, 0.0, 0.0], "optB88-vdW": [0.0, 0.0, 0.0], "RPBE": [-22.0, -20.3, -19.0], "range": [22.0, 20.3, 19.0], "range_without_RPBE": [0.0, 0.0, 0.0]}}}, "in_rev-vdW-DF2": {"apart": {"Ru(Me-amd)2(CO)2*": "Ru to 2 Ru; N to 1 Ru (×3); C to 1 Ru (×2); N to 2 Ru; C to 2 Ru; O to 1 Ru", "H*": "H to 2 Ru"}, "along_the_path": {"before": {"eV_against_the_top_on_the_structures_mesh": -0.85, "parting_C17–H18_Å": 1.1, "bonded": "Ru to 3 Ru; N to 1 Ru (×3); C to 1 Ru (×3); N to 2 Ru; O to 1 Ru"}, "top": {"eV_against_the_top_on_the_structures_mesh": 0.0, "parting_C17–H18_Å": 1.52, "bonded": "Ru to 3 Ru; N to 1 Ru (×3); C to 1 Ru (×4); H to 2 Ru; N to 2 Ru; O to 1 Ru"}, "after": {"eV_against_the_top_on_the_structures_mesh": -0.44, "parting_C17–H18_Å": 2.22, "bonded": "Ru to 3 Ru; N to 1 Ru (×3); C to 1 Ru (×4); H to 4 Ru; N to 2 Ru; O to 1 Ru"}}, "at_the_top": {"bonds_to_the_slab_Å": {"Ru1–Ru(s)": [3.01, 3.03, 3.08], "N6–Ru(s)": [2.08], "C7–Ru(s)": [2.14], "N12–Ru(s)": [2.02], "C17–Ru(s)": [2.37], "H18–Ru(s)": [1.76, 1.98], "N21–Ru(s)": [2.14], "C22–Ru(s)": [2.25], "N27–Ru(s)": [2.05, 2.21], "C32–Ru(s)": [2.03], "O33–Ru(s)": [2.31]}, "own_bonds_Å": {"Ru1–N6": 2.08, "C2–N6": 1.46, "N6–C7": 1.41, "C7–C8": 1.5, "Ru1–N12": 2.28, "C7–N12": 1.45, "N12–C13": 1.47, "Ru1–N21": 2.2, "C17–N21": 1.45, "N21–C22": 1.44, "C22–C23": 1.52, "C22–N27": 1.37, "N27–C28": 1.47, "Ru1–C32": 1.99, "C32–O33": 1.23, "Ru1–C34": 1.84, "C34–O35": 1.16}, "bader_charge_e": -1.01, "bader_charges_e": {"Ru1": 0.87, "C2": 0.33, "N6": -1.0, "C7": 0.56, "C8": 0.03, "N12": -0.98, "C13": 0.32, "C17": 0.17, "N21": -0.97, "C22": 0.67, "C23": 0.02, "N27": -1.04, "C28": 0.32, "C32": 0.55, "O33": -1.1, "C34": 0.91, "O35": -1.12}, "work_function_eV": {"the_layer_alone": 5.53, "with_it": 4.19}, "wavenumbers_cm-1": "894i 57 75 81 95 103 107 112 131 146 153 163 169 184 194 219 224 231 242 247 267 270 279 286 301 317 330 340 361 382 385 390 397 444 464 469 480 497 506 515 524 541 560 609 623 634 723 740 778 882 935 976 1003 1008 1015 1045 1077 1079 1089 1097 1098 1099 1113 1127 1144 1198 1204 1297 1323 1354 1359 1376 1389 1393 1395 1413 1420 1420 1425 1431 1431 1437 1443 1444 1452 1477 1504 1930 2909 2914 2921 2929 2956 2964 2974 2982 2998 3003 3023 3029 3032 3040 3050 3053 3075", "to_the_nearest_spectators_Å": ["H20–H(l) 2.20", "H9–H(l) 2.29", "H29–H(l) 2.44"], "structure_Å": "Ru1 0.00 0.00 1.48; C2 -0.24 2.90 2.65; H3 -0.37 2.50 3.67; H4 -1.23 3.02 2.19; H5 0.25 3.89 2.70; N6 0.55 1.97 1.85; C7 1.93 1.77 2.07; C8 2.74 2.62 3.00; H9 2.49 3.68 2.88; H10 3.81 2.51 2.78; H11 2.57 2.34 4.06; N12 2.20 0.35 1.97; C13 2.89 -0.26 3.11; H14 2.96 -1.35 2.96; H15 3.91 0.13 3.21; H16 2.33 -0.07 4.05; C17 1.08 -2.97 1.22; H18 1.92 -2.98 -0.05; H19 1.93 -2.36 1.54; H20 1.04 -3.88 1.82; N21 -0.14 -2.18 1.19; C22 -1.19 -2.93 1.81; C23 -0.91 -3.55 3.17; H24 -1.54 -3.07 3.94; H25 0.13 -3.39 3.47; H26 -1.11 -4.63 3.19; N27 -2.49 -2.63 1.50; C28 -3.56 -3.01 2.44; H29 -4.51 -2.99 1.90; H30 -3.41 -4.01 2.86; H31 -3.60 -2.27 3.25; C32 -1.89 0.50 1.12; O33 -2.88 0.87 1.76; C34 -0.46 -0.27 3.24; O35 -0.81 -0.44 4.34; Ru(s) -0.48 -1.83 -0.89; Ru(s) -1.75 0.60 -0.90; Ru(s) 2.73 0.02 0.04; Ru(s) 1.52 2.42 0.07; Ru(s) 0.82 -4.09 -0.85; Ru(s) 2.17 -1.88 -1.68; Ru(s) -1.77 -4.01 -0.07; Ru(s) -3.03 -1.62 -0.20; Ru(s) -4.25 0.79 -0.10; H(l) 1.18 -5.54 0.38; H(l) 1.76 4.16 0.77; H(l) -5.89 -3.16 -0.11"}}, "notes": ["The two faces' tops are bound in unlike ways, so their difference includes a change of path."], "doubts": ["The barrier to getting through the layer from the gas has no estimate here, and may be what limits this step.", "Some of these results are doubtful; see the notes after them."], "notes_on_the_results": {"doubts": ["In rev-vdW-DF2 2 of 6 starts of Ru(Me-amd)2(CO)2* didn't stay as they were. The lowest of those became Ru(Me-amd)(CO)2* + Me-amd*, 0.37 eV below the given state, which may be short-lived.", "In rev-vdW-DF2 1 of 4 starts of Ru(Me-amd)2(CO)2* on the clean face didn't stay as they were. The lowest of those became Ru(Me-amd)(CO)2* + Me-amd*, 0.19 eV below the given state, which may be short-lived."]}, "run_times": ["a search for a fragment's layers with the learned potential PET-MAD (140 atoms): 1,670 s on 16 vCPUs (AMD EPYC).", "anneals by molecular dynamics, and relaxations with a learned potential, and not DFT (120 atoms): 63 s on one shared H100.", "relaxations with a learned potential, and not DFT (120 atoms): 1 s on one shared H100.", "rev-vdW-DF2 relaxation of a slab in our DFT code, 4 runs (120 atoms): 158 to 213 s each on 16 vCPUs (AMD EPYC).", "rev-vdW-DF2 single point on a slab in our DFT code, with a search for lower electronic states, 4 runs (120 to 155 atoms): 68 to 972 s each on 16 vCPUs (AMD EPYC, Intel Xeon).", "a search for a fragment's poses with the learned potential PET-MAD (135 atoms): 2,408 s on 16 vCPUs (AMD EPYC).", "a search for a step's saddles with the learned potential PET-MAD, 3 runs (135 to 155 atoms): 2,581 to 2,885 s each on 16 vCPUs (Intel Xeon).", "a search for a fragment's poses among spectators with the learned potential PET-MAD (155 atoms): 2,841 s on 16 vCPUs (Intel Xeon).", "rev-vdW-DF2 search for a saddle and its ends in our DFT code, with the learned potential PET-MAD choosing the steps, 2 runs (155 atoms): 2,144 to 3,575 s each on 16 vCPUs (AMD EPYC, Intel Xeon).", "r²SCAN+rVV10 single point on a slab in our DFT code, with a search for lower electronic states, 2 runs (120 to 155 atoms): 395 to 506 s each on 16 vCPUs (AMD EPYC, Intel Xeon).", "optB88-vdW single point on a slab in our DFT code, with a search for lower electronic states, 2 runs (120 to 155 atoms): 85 to 86 s each on 16 vCPUs (AMD EPYC, Intel Xeon).", "RPBE single point on a slab in our DFT code, with a search for lower electronic states, 2 runs (120 to 155 atoms): 63 to 94 s each on 16 vCPUs (AMD EPYC, Intel Xeon).", "rev-vdW-DF2 force constants of an adsorbate by finite differences in our DFT code, 6 runs (155 atoms): 1,339 to 2,767 s each on 16 vCPUs (AMD EPYC, Intel Xeon)."]}